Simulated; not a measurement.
{"formula": "BiGaWO6", "space_group": "P-31c", "property": "spin–orbit splittings at the band edges", "method": {"name": "r²SCAN with spin–orbit coupling", "program": "dft", "known_error": "In our tests on 11 semiconductors with no atom heavier than tellurium, r²SCAN's split-off energies were typically 5% under the measured ones (in Carrier and Wei, arXiv:cond-mat/0403409), while its gaps are usually too narrow, and its spin splittings have had only one test against measurement (Sakano et al., arXiv:1205.3005)."}, "notes": ["The bands, and so the gap, were made self-consistent with spin–orbit coupling, with no atom moved.", "The crystal has an inversion, which with time reversal keeps every level twofold, so no band's spins are split.", "The remaining notes are on the crystal's structure and ground state.", "The gap in r²SCAN is typically 20 to 30% too narrow, by our tests.", "With spin–orbit coupling a gap in r²SCAN is usually too narrow, so it needn't be nearer the real one than the gap without."], "values": {"r²SCAN_gap_without_the_coupling_eV": 1.86, "r²SCAN_gap_with_the_coupling_eV": 1.67, "valence_top_at": "Γ", "conduction_bottom_at": "M", "valence_spin_splitting_meV": 0, "valence_spin_splitting_coefficient_α_eV_Å": 0, "conduction_spin_splitting_meV": 0, "conduction_spin_splitting_coefficient_α_eV_Å": 0}, "structure": {"cell": {"a": 5.157, "c": 9.907}, "sites": [["Bi", "2b", 0, 0, 0], ["Ga", "2c", "1/3", "2/3", 0.25], ["W", "2d", "2/3", "1/3", 0.25], ["O", "12i", 0.0078, 0.3763, 0.642]], "relaxed_in": "r²SCAN", "starting_structure": "a calculated one from the Alexandria database"}, "ground_state": {"method": "r²SCAN", "program": "dft", "energy_above_hull_meV_per_atom": 57, "magnetic_order": "none"}, "notes_on_the_results": {"notes": ["Without the coupling, neither edge is a threefold level that lies clear of the other bands, so no split-off energy is given."]}, "run_times": {"this_property": ["r²SCAN+SOC single point with band energies (18 atoms, 48 k-points, with a search for the band edges over many further k-points): 16 s on 16 vCPUs (AMD EPYC)."]}}